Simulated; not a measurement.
{"formula": "PtAl", "space_group": "P2_13", "property": "surface energy and work function", "of": {"face": "(1 1 0)", "termination": "Al, with PtAl at 0.65 Å beneath it as cut"}, "method": {"name": "r²SCAN on a slab", "program": "dft", "known_error": "In our r²SCAN tests, work functions were 0.2 eV too low on average and up to 0.7 (37 faces of 16 crystals), and five elements' mean surface energies within 21% of measurement; compounds' are untested."}, "notes": ["The surface stress is rough: in our test on one face of a metal, it went from 0.8 to 1.9 N/m with the mesh and the thickness.", "The cut breaks 29.7 Pt–Al (2.60 to 2.63 Å), 23.8 Al–Al (3.02 Å) and 11.9 Pt–Pt (3.02 Å) bonds per nm², for the two new faces together.", "The slab is bare and stoichiometric. A learned potential (PET-OMat) chose its cut and starting positions, from which r²SCAN relaxed it. A reconstruction may have been missed, and no other thickness was tried.", "The values leave out spin–orbit coupling."], "caution": "The crystal's structure or ground state is in some doubt; see the notes after the results.", "structure": {"cell": {"a": 4.879}, "sites": [["Pt", "4a", 0.0951, 0.0951, 0.0951], ["Al", "4a", 0.4059, 0.4059, 0.4059]], "relaxed_in": "r²SCAN", "starting_structure": "a calculated one from the Materials Project", "slab": {"atoms": 24, "thickness_A": 10.3, "surface_cell": {"a": 4.88, "b": 6.9, "gamma": 90.0}}}, "values": {"surface_energy_J_per_m2": 1.9, "work_function_eV": 4.65, "tensile_surface_stress_averaged_over_directions_N_per_m": 2.1, "outer_atoms_move_out_from_slab_middle_A": {"Al": -0.2}}, "ground_state": {"method": "r²SCAN", "program": "dft", "energy_above_hull_meV_per_atom": 0, "magnetic_order": "none"}, "notes_on_the_results": {"notes": ["Another cut of this face gives 2.01 J/m².", "The remaining notes are on the crystal's structure and ground state.", "Learned potentials relaxed some other structures of this formula and put them higher, and DFT didn't calculate them, so one may still be lower.", "Spin–orbit coupling takes the ground state's density of states at the Fermi level from 0.14 to 0.17 per eV per atom."]}, "run_times": {"this_property": ["The learned potential PET-OMat, first guess at the structure, which DFT may not use (8 atoms): 7 s on 4 vCPUs (AMD EPYC).", "The learned potential PET-OMat, screening and relaxations of candidate slabs, 3 runs (at most 112 atoms): from 35 s (1 face) to 1.7 min (8 faces) on 16 vCPUs (AMD EPYC), summing to 3.4 min.", "r²SCAN relaxation in a fixed cell, 5 runs (cell with vacuum): from 87 s (24 atoms, 48 k-points, 4 steps) to 2.2 min (32 atoms, 36 k-points, 4 steps) on 16 vCPUs, summing to 9.0 min.", "r²SCAN single point, 5 runs (cell with vacuum): from 21 s (32 atoms, 64 k-points) to 42 s (24 atoms, 96 k-points) on 16 vCPUs (AMD EPYC), summing to 2.5 min.", "r²SCAN single point, 3 runs (8 atoms): from 55 s (1,536 k-points) to 1.8 min (1,824 k-points) on 4 vCPUs, summing to 4.2 min.", "Together these used 4.3 vCPU-hours.", "These runs were for 5 cuts of its faces together."]}}